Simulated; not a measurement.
{"title": "CH₃F breaking its C–F bond, on bare tetragonal SrTiO₃(001), TiO₂-ended", "sort": "an etchant's dissociation", "process": "chemical etching, by neutral molecules or atoms in a vacuum, with no ions, light or solvent", "equation": "the surface + CH₃F(g) → CH₃ (on 1 O) + F (on 1 Ti)", "notation": "A star marks an atom that is bound to the rest of the solid, a dot a dangling bond, and (g) one molecule or atom in the gas.", "surface": "bare tetragonal SrTiO₃(001), TiO₂-ended.", "molecules": ["CH₃F, fluoromethane"], "series": [{"series": "A molecule breaks one of its bonds on a bare surface (the surface: bare tetragonal SrTiO₃(001), TiO₂-ended)", "what_changes": "the etchant", "here": "CH₃F"}, {"series": "A molecule breaks one of its bonds on a bare surface (the etchant: CH₃F)", "what_changes": "the surface and its site", "here": "bare tetragonal SrTiO₃(001), TiO₂-ended"}], "method": {"slab": "The slab was cut from the bulk crystal, with 5 planes, of which the lowest 2 are held. Its back is bare and relaxed. For this record DFT relaxed all but the 40 held atoms of the slab's 104 (Sr₁₆Ti₂₄O₆₄), in a periodic cell of 11.00 by 11.00 Å at 90° (1.21 nm²) that is 25 Å high.", "dft": "Plane-wave PAW DFT, with a cutoff of 570 eV (around which the plane waves fade out), a 2×2 mesh of k-points shifted from Γ by 0.5 and 0.5 of a step, Gaussian smearing of 0.01 eV and a dipole correction. Each gas is one molecule in a box, at the same cutoff. Structures were converged on r²SCAN+rVV10's own forces, to 0.03 eV/Å unless a doubt says otherwise, by our optimiser, in which a learned potential only chooses the next point. Each energy is then a single point with a search for lower electronic states, magnetic ones included. The values in HSE06-D3(BJ), rev-vdW-DF2, RPBE and ωB97M-V are such single points on r²SCAN+rVV10's structures, and not those methods' own minima or saddles. RPBE has no dispersion term, so can put a state that dispersion binds, as it does a large adsorbed molecule, far too high.", "search": "Paths were searched with the potential PET-MAD (PET-MAD-S 1.6, learned from r²SCAN without spin), with D3(BJ) added. From 2 choices of reacting atoms it relaxed 98 poses with the bonds half made, tried to climb from 6 of them to saddles, and drove the bonds from 10 other starts, and found 14 paths, repeats included. 2 of the lowest paths were then tried in DFT. The record gives one that runs downhill from the gas if there is one, and otherwise the lowest, preferring those without side reactions. Each saddle has a negative curvature in DFT, and was followed down on both sides. A lower path, or another reaction altogether, may exist. Any barrier between the gas and the path's start wasn't searched for in DFT. Beside those counts, a second search from 24 new starts, with another learned potential, offered DFT one further path. The path that is given came from it. The lowest product was sought from poses of the whole gas, and then by 426 relaxations in another learned potential, with the fragments set down at random sites or as in like cases' products. DFT relaxed 5 of the forms that those searches gave. The times that are listed leave out those searches' runs on the potentials.", "zero_point_terms": "They are harmonic, from the vibrations of 14 atoms at and around the reacting bonds, with all the others held.", "warnings": "The optimiser's points go through the program's interface for dynamics, which can warn of a trajectory's energy whenever the search jumps to an unrelated structure. A real change of electronic state at a given structure shows against its single point, and is then listed as a doubt."}, "known_errors": ["This sort of step hasn't been checked against measurements. Where 17 saddles from the same search were set against experiments, mostly for small molecules on silicon and metals, r²SCAN+rVV10's energy from the gas was off by 0.38 eV on average (70% of their mean size), and too low in 16.", "In a random 44 steps with a whole barrier, a harder search from another seed moved that by a mean 0.04 eV (3%), and lowered no highest saddle by over 0.05 eV, but in two it found only a barrier 0.3 or 0.5 eV (5 or 48%) higher. Of eight with a partial or stray path, it lowered one by 1.05 eV (75% of those barriers' mean). Of 11 with no barrier, it gave a saddle in one. ", "Energies are electronic ones, extrapolated to no smearing, with no zero-point, thermal or entropy terms and no spin–orbit coupling. They hold for this slab and coverage, and the slab's size wasn't varied for this case.", "The usual search tries only some starts, at nearby pairs of sites, so for a dissociation it can miss a much easier route, such as an attack from another side or by a farther atom."], "doubts": ["This slab is the plain cut of the crystal's low-temperature form, and leaves out any reconstruction of the real face."], "reacting_bonds": {"mechanism_searched": "One C–F bond parts. The halves were drawn towards open atoms of the surface, but are free to end anywhere, or to part further.", "site_and_mechanism": "with F drawn to Ti and C to O", "bonds_to_break": ["F109–C105"], "pairs_that_the_search_drew_together": ["Ti81–F109", "O93–C105"]}, "outcome": "One saddle was found on the path. The lowest product found with no other bond of the gas parted is another form of CH₃ (on 1 O) + F (on 1 Ti).", "values": [{"quantity": "barrier", "definition": "The energy of the saddle less that of the path's start.", "eV": {"r²SCAN+rVV10": 1.73, "HSE06-D3(BJ)": 1.94, "rev-vdW-DF2": 1.62, "RPBE": 1.79, "ωB97M-V": 1.92}, "agreement": "The slab's 4 methods with dispersion span 0.32 eV, or 18% of r²SCAN+rVV10's value.", "zero_point_term_to_add_eV": {"r²SCAN+rVV10": -0.07}}, {"quantity": "saddle's energy from the gas", "definition": "The energy of the saddle less that of the reactants apart. It's negative where the saddle lies below the gas's level.", "eV": {"r²SCAN+rVV10": 1.03, "HSE06-D3(BJ)": 1.31, "rev-vdW-DF2": 1.07, "RPBE": 1.72, "ωB97M-V": 1.21}, "agreement": "The slab's 4 methods with dispersion agree on the sign, and span 0.28 eV, or 27% of r²SCAN+rVV10's value. RPBE, without dispersion, has the same sign as r²SCAN+rVV10.", "zero_point_term_to_add_eV": {"r²SCAN+rVV10": -0.02}}, {"quantity": "reverse barrier", "definition": "The energy of the saddle less that of the path's end.", "eV": {"r²SCAN+rVV10": 2.85, "HSE06-D3(BJ)": 3.12, "rev-vdW-DF2": 2.66, "RPBE": 2.69, "ωB97M-V": 3.05}, "agreement": "The slab's 4 methods with dispersion span 0.46 eV, or 16% of r²SCAN+rVV10's value.", "zero_point_term_to_add_eV": {"r²SCAN+rVV10": -0.09}}, {"quantity": "adsorption energy", "definition": "The energy of the path's start less that of the reactants apart. It's negative where the gas binds, before it reacts. Only places near the reacting sites were searched.", "eV": {"r²SCAN+rVV10": -0.7, "HSE06-D3(BJ)": -0.64, "rev-vdW-DF2": -0.55, "RPBE": -0.07, "ωB97M-V": -0.71}, "agreement": "The slab's 4 methods with dispersion agree on the sign, and span 0.16 eV, or 23% of r²SCAN+rVV10's value. RPBE, without dispersion, has the same sign as r²SCAN+rVV10.", "zero_point_term_to_add_eV": {"r²SCAN+rVV10": 0.06}}, {"quantity": "reaction energy", "definition": "The energy of the path's end less that of the reactants apart. It's negative where the step releases energy. The product is the minimum in which this path ends, and may not be the lowest.", "eV": {"r²SCAN+rVV10": -1.82, "HSE06-D3(BJ)": -1.81, "rev-vdW-DF2": -1.59, "RPBE": -0.97, "ωB97M-V": -1.84}, "agreement": "The slab's 4 methods with dispersion agree on the sign, and span 0.25 eV, or 14% of r²SCAN+rVV10's value. RPBE, without dispersion, has the same sign as r²SCAN+rVV10.", "zero_point_term_to_add_eV": {"r²SCAN+rVV10": 0.07}}, {"quantity": "reaction energy to the lowest product found", "definition": "The energy of the same bond's splitting, to the lowest product of a separate search over sites and conformers, which a learned potential proposed and DFT relaxed. No path to that product was calculated. This case's series take this value. In it C105 is bonded to H107, H108, H106 and O89; F109 is bonded to Ti83.", "eV": {"r²SCAN+rVV10": -1.88, "HSE06-D3(BJ)": -1.89, "rev-vdW-DF2": -1.69, "RPBE": -1.14, "ωB97M-V": -1.93}, "agreement": "The slab's 4 methods with dispersion agree on the sign, and span 0.24 eV, or 13% of r²SCAN+rVV10's value. RPBE, without dispersion, has the same sign as r²SCAN+rVV10."}], "rate_constants": {"about": "log₁₀ of rates in s⁻¹ over one saddle at one site, by harmonic transition-state theory. Each takes its method's energies, and r²SCAN+rVV10's quantum vibrations of the atoms that the zero-point terms cover, with those under 50 cm⁻¹ raised to that. The spread is that of the methods with dispersion. It isn't the whole error, since tunnelling, other paths, anharmonic motion and the other atoms' entropy are left out. None is given where a barrier is too low for the theory, or from a molecule that the method binds by under 3kT. They haven't been checked against measurements, and aren't rates of growth or etching.", "tables": [{"of": "From the gas over the saddle. It's for a free site and an ideal gas at 1 Torr, and holds while adsorbed molecules mostly desorb again. None is given where they would mostly fill the site.", "rates": [{"celsius": 25, "log10_per_second": {"r²SCAN+rVV10": null, "HSE06-D3(BJ)": -20.5, "rev-vdW-DF2": -16.4, "RPBE": -27.5, "ωB97M-V": null}}, {"celsius": 250, "log10_per_second": {"r²SCAN+rVV10": -8.3, "HSE06-D3(BJ)": -10.9, "rev-vdW-DF2": -8.6, "RPBE": -14.9, "ωB97M-V": -10.0}, "spread_in_decades": 2.6}, {"celsius": 600, "log10_per_second": {"r²SCAN+rVV10": -4.0, "HSE06-D3(BJ)": -5.5, "rev-vdW-DF2": -4.2, "RPBE": -8.0, "ωB97M-V": -5.0}, "spread_in_decades": 1.5}]}, {"of": "From the path's start over the saddle. The molecule can desorb instead, so this doesn't rank gases by how readily they react.", "rates": [{"celsius": 25, "log10_per_second": {"r²SCAN+rVV10": -16.1, "HSE06-D3(BJ)": -19.7, "rev-vdW-DF2": -14.3, "RPBE": null, "ωB97M-V": -19.3}, "spread_in_decades": 5.4}, {"celsius": 250, "log10_per_second": {"r²SCAN+rVV10": -4.0, "HSE06-D3(BJ)": -6.0, "rev-vdW-DF2": -2.9, "RPBE": null, "ωB97M-V": -5.8}, "spread_in_decades": 3.1}, {"celsius": 600, "log10_per_second": {"r²SCAN+rVV10": 2.5, "HSE06-D3(BJ)": 1.3, "rev-vdW-DF2": 3.2, "RPBE": null, "ωB97M-V": 1.4}, "spread_in_decades": 1.9}]}, {"of": "Backwards from the path's end over the saddle.", "rates": [{"celsius": 25, "log10_per_second": {"r²SCAN+rVV10": -34.1, "HSE06-D3(BJ)": -38.5, "rev-vdW-DF2": -30.8, "RPBE": -31.3, "ωB97M-V": -37.3}, "spread_in_decades": 7.7}, {"celsius": 250, "log10_per_second": {"r²SCAN+rVV10": -13.7, "HSE06-D3(BJ)": -16.2, "rev-vdW-DF2": -11.9, "RPBE": -12.1, "ωB97M-V": -15.6}, "spread_in_decades": 4.3}, {"celsius": 600, "log10_per_second": {"r²SCAN+rVV10": -2.8, "HSE06-D3(BJ)": -4.3, "rev-vdW-DF2": -1.7, "RPBE": -1.8, "ωB97M-V": -3.9}, "spread_in_decades": 2.6}]}]}, "states": {"about": "All of these are r²SCAN+rVV10's, unless a key names another method. An atom's number is its place in the cell, and a bonded neighbour is any atom within about 1.3 times the sum of the covalent radii, which at a saddle can be a mere contact. Energies count from the surface before the step, with any arriving gas far away. An imaginary wavenumber is from DFT's curvature along a direction that the optimiser's model gave, so its size is a lower limit. Stiff vibrations are the harmonic ones above 1300 cm⁻¹, of the atoms around the reacting bonds alone. A slab's gap and edges are those of the whole thin slab at its k-points, surface states and underside included, so they aren't the material's own. Those points omit Γ, so they can overstate even the slab's gap, and serve only to compare states. Where a molecule has no bound empty level, its LUMO is a state of its box. The dipole is the whole cell's, and is positive where its positive end is on top.", "in_order": [{"state": "the surface before the step", "is": "a minimum", "bonded_neighbours_Å": {"Ti81": "O89 1.85, O77 1.85, O101 1.86, O97 2.04, O93 2.05", "O93": "Ti88 1.85, Ti81 2.05, Sr71 2.63, Sr66 2.70"}, "bader_charges_e": {"Ti81": 2.29, "O93": -1.25}, "gap_eV": {"r²SCAN+rVV10": 1.88, "HSE06-D3(BJ)": 3.03}, "band_edges_from_the_vacuum_eV": {"r²SCAN+rVV10": {"highest_filled": -5.64, "lowest_empty": -3.76}, "HSE06-D3(BJ)": {"highest_filled": -6.31, "lowest_empty": -3.28}}, "dipole_e_Å": 0.0}, {"state": "the arriving gas", "is": "a molecule of CH₃F", "lengths_Å": {"F109–C105": 1.39}, "stiff_vibrations_per_cm": [1481, 1491, 1491, 3025, 3110, 3112], "bonded_neighbours_Å": {"C105": "H107 1.09, H108 1.09, H106 1.09, F109 1.39", "F109": "C105 1.39"}, "bader_charges_e": {"C105": 0.62, "F109": -0.67}, "homo_lumo_gap_eV": {"r²SCAN+rVV10": 8.36, "HSE06-D3(BJ)": 9.09}}, {"state": "the path's start", "is": "a minimum", "energy_eV": -0.7, "lengths_Å": {"F109–C105": 1.43, "Ti81–F109": 2.19, "O93–C105": 3.07}, "stiff_vibrations_per_cm": [1466, 1475, 1483, 3055, 3157, 3170], "bonded_neighbours_Å": {"Ti81": "O89 1.83, O101 1.85, O77 1.91, O97 2.07, O93 2.08, F109 2.19", "O93": "Ti88 1.84, Ti81 2.08, Sr71 2.60, Sr66 2.67", "C105": "H107 1.09, H108 1.09, H106 1.09, F109 1.43", "F109": "C105 1.43, Ti81 2.19"}, "bader_charges_e": {"Ti81": 2.32, "O93": -1.25, "C105": 0.51, "F109": -0.68, "sum over the atoms from the gas": 0.01}, "gap_eV": {"r²SCAN+rVV10": 1.89, "HSE06-D3(BJ)": 3.04}, "dipole_e_Å": 0.3}, {"state": "the saddle", "is": "a saddle", "energy_eV": 1.03, "lengths_Å": {"F109–C105": 2.06, "Ti81–F109": 1.89, "O93–C105": 2.29}, "imaginary_wavenumber_per_cm": 525, "stiff_vibrations_per_cm": [1419, 1439, 3101, 3286, 3290], "bonded_neighbours_Å": {"Ti81": "O89 1.83, O101 1.84, O77 2.04, O97 2.12, O93 2.13, F109 1.89", "O93": "Ti88 1.91, Ti81 2.13, Sr71 2.67, Sr66 2.86", "C105": "H108 1.08, H107 1.08, H106 1.08", "F109": "Ti81 1.89"}, "bader_charges_e": {"Ti81": 2.36, "O93": -1.18, "C105": 0.15, "F109": -0.65, "sum over the atoms from the gas": -0.11}, "gap_eV": {"r²SCAN+rVV10": 1.55, "HSE06-D3(BJ)": 2.59}, "dipole_e_Å": 0.15}, {"state": "the path's end", "is": "a minimum", "energy_eV": -1.82, "lengths_Å": {"F109–C105": 2.67, "Ti81–F109": 1.8, "O93–C105": 1.42}, "stiff_vibrations_per_cm": [1417, 1463, 1598, 2728, 3041, 3108], "bonded_neighbours_Å": {"Ti81": "F109 1.80, O89 1.81, O101 1.86, O97 2.08, O77 2.16, O93 2.26", "O93": "C105 1.42, Ti88 2.07, Ti81 2.26, Sr71 2.81, Sr66 2.97", "C105": "H106 1.09, H108 1.09, H107 1.12, O93 1.42, Ti88 2.49", "F109": "Ti81 1.80"}, "bader_charges_e": {"Ti81": 2.36, "O93": -1.24, "C105": 0.55, "F109": -0.67, "sum over the atoms from the gas": -0.11}, "gap_eV": {"r²SCAN+rVV10": 1.87, "HSE06-D3(BJ)": 3.03}, "dipole_e_Å": -0.1, "other_bonds_since_the_reactants": "Ti88–C105 and Ti88–H107 formed"}]}, "structures": {"about": "Positions in Å of the reacting groups and the atoms that hold them, with the vacuum along +z. The minima and saddles are r²SCAN+rVV10's. The slab is periodic in its plane, so two bonded atoms may be printed a cell apart.", "the path's start": "Sr66 2.72 5.47 11.95; Sr71 5.46 2.73 11.95; O77 2.75 2.75 11.86; Ti81 2.64 2.74 13.76; Ti88 5.43 5.50 13.68; O89 1.41 1.39 13.78; O93 4.20 4.13 13.74; O97 4.18 1.35 13.75; O101 1.43 4.13 13.77; C105 4.32 2.77 16.48; H106 4.40 3.70 17.04; H107 5.02 2.72 15.66; H108 4.38 1.90 17.13; F109 3.00 2.76 15.92", "the saddle": "Sr66 2.72 5.46 11.95; Sr71 5.45 2.73 11.97; O77 2.82 2.79 11.86; Ti81 2.61 2.74 13.89; Ti88 5.47 5.55 13.69; O89 1.39 1.39 13.74; O93 4.26 4.09 13.94; O97 4.17 1.32 13.74; O101 1.42 4.14 13.69; C105 4.93 3.14 15.90; H106 4.76 4.07 16.43; H107 5.70 3.09 15.16; H108 4.68 2.24 16.44; F109 2.89 2.86 15.76", "the path's end": "Sr66 2.72 5.45 11.98; Sr71 5.45 2.74 11.99; O77 2.86 2.84 11.86; Ti81 2.55 2.64 13.98; Ti88 5.55 5.66 13.69; O89 1.35 1.33 13.62; O93 4.25 4.11 14.14; O97 4.14 1.34 13.73; O101 1.42 4.10 13.72; C105 4.59 4.24 15.51; H106 3.74 4.58 16.10; H107 5.40 5.01 15.68; H108 5.01 3.32 15.91; F109 2.56 2.53 15.78"}, "run_times": ["search for the step's paths with the learned potential PET-MAD and D3(BJ) (109 atoms): 1,394 s on 16 vCPUs (AMD EPYC).", "starts for a second search with the learned potential PET-MAD and D3(BJ) (109 atoms): 473 s on 8 vCPUs (AMD EPYC).", "searches for saddles and their ends with a learned potential, and not DFT (109 atoms): 37 s on one shared H100.", "single points on a second search's paths with the learned potential PET-MAD and D3(BJ) (109 atoms): 69 s on 4 vCPUs (AMD EPYC).", "r²SCAN+rVV10 relaxation, with the learned potential PET-MAD choosing the steps, 7 runs (104 to 109 atoms): 133 to 291 s each on 16 vCPUs (AMD EPYC 9755, Intel Xeon, Intel Xeon 6975P-C).", "r²SCAN+rVV10 single point, with a search for lower electronic states, 10 runs (104 to 109 atoms): 248 to 837 s each on 16 vCPUs (AMD EPYC, AMD EPYC 9755, Intel Xeon, Intel Xeon 6975P-C, Intel Xeon Platinum 8488C).", "r²SCAN+rVV10 relaxation of a molecule in the DFT code, with the learned potential PET-MAD choosing the steps (5 atoms): 12 s on 8 vCPUs (AMD EPYC).", "r²SCAN+rVV10 single point of a molecule in the DFT code, with a search for lower electronic states (5 atoms): 22 s on 8 vCPUs (AMD EPYC).", "r²SCAN+rVV10 search for saddles and their ends in the DFT code, with the learned potential PET-MAD choosing the steps (109 atoms): 2,460 s on 16 vCPUs (Intel Xeon).", "rev-vdW-DF2 single point, with a search for lower electronic states, 2 runs (104 to 109 atoms): 142 to 181 s each on 16 vCPUs (AMD EPYC, Intel Xeon 6975P-C).", "RPBE single point, with a search for lower electronic states, 2 runs (104 to 109 atoms): 111 to 176 s each on 16 vCPUs (AMD EPYC, Intel Xeon 6975P-C).", "HSE06-D3(BJ) single point, with a search for lower electronic states (109 atoms): 42 s on one H100.", "ωB97M-V single point, with a search for lower electronic states (109 atoms): 88 s on one H100.", "rev-vdW-DF2 single point of a molecule in the DFT code, with a search for lower electronic states (5 atoms): 15 s on 8 vCPUs (AMD EPYC).", "RPBE single point of a molecule in the DFT code, with a search for lower electronic states (5 atoms): 9 s on 8 vCPUs (AMD EPYC).", "HSE06-D3(BJ) single point of a molecule in the DFT code, with a search for lower electronic states (5 atoms): 16 s on 8 vCPUs (AMD EPYC).", "ωB97M-V single point of a molecule in the DFT code, with a search for lower electronic states (5 atoms): 39 s on 8 vCPUs (AMD EPYC).", "HSE06-D3(BJ) single point, with a search for lower electronic states (104 atoms): 1,030 s on 16 vCPUs (Intel Xeon).", "ωB97M-V single point, with a search for lower electronic states (104 atoms): 4,583 s on 16 vCPUs (Intel Xeon).", "rev-vdW-DF2 single points on 3 structures in the DFT code, with a search for lower electronic states (109 atoms): 963 s on 16 vCPUs (Intel Xeon).", "RPBE single points on 3 structures in the DFT code, with a search for lower electronic states (109 atoms): 832 s on 16 vCPUs (Intel Xeon).", "HSE06-D3(BJ) single points on 3 structures in the DFT code, with a search for lower electronic states (109 atoms): 5,884 s on 16 vCPUs (Intel Xeon).", "a run of the DFT code that needed more memory (109 atoms): 1,778 s on 16 vCPUs (AMD EPYC).", "ωB97M-V single points on 3 structures in the DFT code, with a search for lower electronic states (109 atoms): 259 s on one H100.", "r²SCAN+rVV10 force constants by finite differences in the DFT code, 4 runs (104 to 109 atoms): 839 to 5,259 s each on 16 vCPUs (AMD EPYC, Intel Xeon, Intel Xeon 6975P-C).", "r²SCAN+rVV10 force constants by finite differences in the DFT code (5 atoms): 70 s on 8 vCPUs (AMD EPYC)."]}